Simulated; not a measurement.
{"formula": "Tl2Cu2SnS4", "space_group": "Ibam", "property": "relaxed structure and ground state", "method": {"name": "PBE+D3", "program": "dft", "in_general": "The crystal is relaxed with density functional theory in a plane-wave PAW code, using PBE+D3, with spin. That is PBE, a GGA functional, with the D3(BJ) correction for dispersion forces. DFT starts from a learned potential's guess (PET-MAD or PET-OMat) where that lies near the starting structure, and from the starting structure too where the guess goes far. A few collinear magnetic orders are tried wherever a moment survives, and the relaxation keeps the starting symmetry unless such an order lowers it. All this is at 0 K, for perfectly ordered crystals, without zero-point energy, spin–orbit coupling or a Hubbard U.", "caveats": ["Spin–orbit coupling, which is left out, may narrow or close this gap. In our tests on 202 insulators with thallium, pooled over methods from PBE and r²SCAN to hybrids and G₀W₀, it took 0.15 eV off the gap in the median, and up to 1.0."]}, "caution": "Some of these results are doubtful; see the notes after them.", "values": {"volume_Å3_per_atom": 23.65, "density_g_per_cm3": 6.11, "formation_energy_eV_per_atom": -0.323, "band_gap_eV": 0.25, "least_direct_gap_eV": 0.64, "magnetic_order": "none"}, "structure": {"cell": {"a": 5.32, "b": 11.609, "c": 13.784}, "sites": [["Tl", "8j", 0.239, 0.3775, 0], ["Cu", "8g", 0, 0.2724, 0.25], ["Sn", "4a", 0, 0, 0.25], ["S", "16k", 0.2349, 0.1315, 0.147]], "relaxed_in": "PBE+D3", "starting_structure": "a measured one from the Crystallography Open Database", "before_relaxation": {"space_group": "Ibam", "cell": {"a": 5.379, "b": 11.268, "c": 13.413}, "sites": [["Tl", "8j", 0.2345, 0.3784, 0], ["Cu", "8g", 0, 0.2809, 0.25], ["Sn", "4a", 0, 0, 0.25], ["S", "16k", 0.2309, 0.1283, 0.1415]]}}, "measured": ["Measured at 175 K: a = 5.379 Å, b = 11.268 Å and c = 13.413 Å (McGuire et al., Chemistry of Materials, 2005; COD 4000522). The relaxed volume is 4.7% larger. In the measured cell, the relaxed fractional coordinates put every atom within 0.10 Å of its measured place."], "notes_on_the_results": {"notes": ["Relaxed Tl₂Cu₂SnS₄: space group Ibam, 18 atoms in the primitive cell, 23.65 Å³ per atom, 6.11 g/cm³", "Neighbours: Tl has 8 S at 3.33 to 3.58 Å [TlS₈ cube]. Cu has 4 S (2 at 2.29 and 2 at 2.50 Å) and 2 Cu at 2.71 Å [CuS₄ tetrahedron, angles 98 to 122°]. Sn has 4 S at 2.43 Å [SnS₄ tetrahedron, angles 102 to 118°]. S has 2 Cu at 2.29 and 2.50 Å, 1 Sn at 2.43 Å and 4 Tl at 3.33 to 3.58 Å. The shortest Cu–Sn distance is 3.16 Å, Tl–Tl 3.81 Å, Tl–Cu 3.87 Å and Tl–Sn 3.98 Å.", "Formation energy: −0.323 eV per atom, from hcp Tl (space group P6_3/mmc), fcc Cu (space group Fm-3m), white Sn (space group I4_1/amd; PBE+D3 puts this form 49 meV per atom lower than grey Sn) and orthorhombic S₈ (space group Fddd).", "D3's coefficients for Tl aren't steady in this crystal. As its lengths go from 85% to 102%, their change moves D3's energy by 32 meV per atom, by the program s-dftd3. In our tests of HSE06+D3, crystals in which it moved by over 8 meV per atom typically came out 2% larger in volume than in r²SCAN+rVV10, and others 3% smaller. So this cell and its energy may be false.", "Magnetism: no moments survive from a start with parallel spins.", "Band gap (PBE+D3): 0.25 eV, indirect, from a point near k = (0.34, 0, 0) to Γ. The least direct gap is 0.64 eV, at Γ. Spin–orbit coupling, which is left out, may narrow or close this gap. In our tests on 202 insulators with thallium, pooled over methods from PBE and r²SCAN to hybrids and G₀W₀, it took 0.15 eV off the gap in the median, and up to 1.0. Here k is in the reciprocal axes of the conventional cell."], "on_the_method": {"caveats": ["D3's coefficients for Tl aren't steady in this crystal. As its lengths go from 85% to 102%, their change moves D3's energy by 32 meV per atom, by the program s-dftd3. In our tests of HSE06+D3, crystals in which it moved by over 8 meV per atom typically came out 2% larger in volume than in r²SCAN+rVV10, and others 3% smaller. So this cell and its energy may be false.", "D3's coefficients change steeply with this crystal's size, which may have given it a false cell, energy, modulus or magnetic order."]}}, "run_times": {"this_calculation": ["PBE+D3 single point, 4 runs (18 atoms): from 10 s (45 k-points, light settings) to 25 s (96 k-points) on 4 vCPUs (Intel Xeon), summing to 72 s.", "PBE+D3 relaxation, 2 runs (18 atoms): 6 s (96 k-points, 2 steps) and 13 s (72 k-points, 12 steps) on 16 vCPUs (AMD EPYC).", "PBE+D3 single point with band energies (18 atoms, 72 k-points, bands at 72 k-points): 9 s on 16 vCPUs (AMD EPYC).", "PBE+D3 single point with band energies (18 atoms, 72 k-points, bands at 12 k-points): 25 s on 4 vCPUs (Intel Xeon).", "s-dftd3, D3 dispersion energies at several volumes (18 atoms): 1 s on 4 vCPUs (AMD EPYC).", "Together these used 14 vCPU-minutes."]}}